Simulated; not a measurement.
{"title": "The resistivity that dilute Si adds to Ru2Al3", "method": "Plane-wave PAW DFT in our DFT code, at 570 eV with a Fermi–Dirac smearing of 0.1 eV. In a small cell of 80 sites, r²SCAN relaxed each defect from one or more shaken starts with no symmetry, and the lowest end was searched for lower electronic and magnetic states in each functional but LAK, which is run without spin, and only where r²SCAN finds no moment. A moment that gains under 0.01 eV is dropped. That form, and up to two within 0.2 eV of it, were then relaxed with their symmetry held in a large cell of 245 sites at the crystal's own lattice, which chose between them. The resistivity is that of a lone defect in the infinite metal, to all orders in the large cell's self-consistent potential (on 3×3×3 k-points), and is averaged over its equivalent sites and orientations. One at.% is one defect for each 100 of the crystal's atoms. PBEsol, RPBE and LAK take the same structure, scaled to their own volume of the crystal. It's the cold, dilute limit, with no phonons, clusters or Kondo effect, and with no spin–orbit coupling unless that is named.", "our tests": "In our r²SCAN tests on about ten symmetric defects in six good metals, a denser mesh or a smearing of 0.04 eV changed the resistivity by at most 2%, and a cell of half the size by at most 4% (or 5% for one very weak scatterer). On 28 impurities' places, about twice as many fresh starts of the same kinds found nothing lower by more than about 0.01 eV, but other kinds of start often did. The functionals' spread is no bound on the error. Where H, B, C, N, O, F, P, S, Cl or Ar stands for a host atom, it was also searched from farther off that site. That found a lower form or pair at about one site in five, as their records say. Other guests had that search only in a few roomy hosts. About 600 of the searched sites also had a wider search in VASP, which led to a still lower form or pair at about 4% of them, so some of the rest probably have one too.", "lab check": "This method passed its lab check on elemental metals. The main method differed from the measured residual resistivities of 67 solutes and vacancies, in 12 elemental metals, by 30% on average, where our limit for passing is 35%. The 6 vacancies were off by a factor of 1.6 on average (5 too high), and the 12 solutes in cobalt by a factor of 1.6 on average (11 too low). The worst was a magnetic solute, too low by a factor of 4.9 in r²SCAN, but within a quarter in three other functionals. The main method differed from 6 less certain values, among them Ru's only two, by a factor of 2.3 on average. We found no measurement for Rh, Ir or a compound.", "host": {"formula": "Ru2Al3", "structure": "Os2Al3 type", "space group": "I4/mmm (139)", "a, b and c in r²SCAN, Å": [3.077, 3.077, 14.289]}, "defects": [{"defect": "Si on the Al site 2a", "the added resistivity in the dilute limit, in µΩ·cm per at.%, as a mean over directions": {"r²SCAN": 2.02, "PBEsol": 1.92, "RPBE": 1.98, "LAK": 2.13}, "the methods' range, as % of their mean": 10, "that resistivity along each axis, in r²SCAN": {"a": 0.668, "c": 4.73}, "that resistivity from the small cell, in r²SCAN": {"relaxed": 2.07, "with the host's atoms left on their sites": 2.1}, "the relaxed defect, in r²SCAN": {"nearest atoms' distances from it, Å (and those of their sites in the perfect crystal)": ["8 Ru at 2.60 (2.65)", "2 Al at 2.79 (2.77)", "4 Al at 3.11 (3.08)"], "largest move of a host atom, Å": 0.05, "swelling of the crystal at a fixed number of sites, Å³, from the stress": -2.8, "Bader charge, e": 0.36, "host atoms' median Bader charges, e": {"Ru": -2.96}}, "search": {"starts": 1}}, {"defect": "Si on the Al site 4e", "the added resistivity in the dilute limit, in µΩ·cm per at.%, as a mean over directions": {"r²SCAN": 4.72, "PBEsol": 4.78, "RPBE": 5.01, "LAK": 4.9}, "the methods' range, as % of their mean": 6, "that resistivity along each axis, in r²SCAN": {"a": 2.08, "c": 10.0}, "that resistivity from the small cell, in r²SCAN": {"relaxed": 4.88, "with the host's atoms left on their sites": 4.66}, "the relaxed defect, in r²SCAN": {"nearest atoms' distances from it, Å (and those of their sites in the perfect crystal)": ["4 Ru at 2.44 (2.51)", "4 Al at 2.69 (2.71)", "1 Al at 2.77 (2.76)", "1 Ru at 2.83 (2.87)"], "largest move of a host atom, Å": 0.07, "swelling of the crystal at a fixed number of sites, Å³, from the stress": -2.2, "Bader charge, e": 0.1, "host atoms' median Bader charges, e": {"Ru": -2.96}}, "search": {"starts": 1}}, {"defect": "Si on the Ru site", "the added resistivity in the dilute limit, in µΩ·cm per at.%, as a mean over directions": {"r²SCAN": 56.3, "PBEsol": 55.5, "RPBE": 56.9, "LAK": 57.9}, "the methods' range, as % of their mean": 4, "that resistivity along each axis, in r²SCAN": {"a": 38.9, "c": 91.3}, "that resistivity from the small cell, in r²SCAN": {"relaxed": 57.5, "with the host's atoms left on their sites": 53.5}, "the relaxed defect, in r²SCAN": {"nearest atoms' distances from it, Å (and those of their sites in the perfect crystal)": ["1 Ru at 2.65 (2.90)", "4 Al at 2.66 (2.58)", "4 Al at 2.73 (2.58)", "4 Ru at 3.02 (3.08)", "1 Al at 3.09 (2.99)"], "largest move of a host atom, Å": 0.25, "distance from the site's middle, Å": 0.13, "swelling of the crystal at a fixed number of sites, Å³, from the stress": 2.4}, "search": {"starts": 1}, "doubts": ["Some of these results are doubtful; see the notes after them."], "notes_on_the_results": {"doubts": ["In r²SCAN it lies 0.9 eV above two separate defects, Si on the Al site 4e and Al on the Ru site, so it's probably only metastable against parting into those."]}}], "where it sits": {"about": "Each place's energy over the lowest one's, in eV, with any host atom that it replaces returned to the crystal. Vibrations are left out, and this doesn't say how much dissolves. The energies depend on the host's chemical potentials, and are given at the two outer bounds, where one of its own point defects costs nothing. A compound that forms a second phase first can stop an eV or more short of either. A functional is left out if those defects lack it, or if in it they would form by themselves. A place that is lowest at both bounds is lowest at any composition, and otherwise these don't settle it.", "at the bound that is rich in Ru": {"on the Al site 2a": {"r²SCAN": 0.32, "PBEsol": 0.31, "RPBE": 0.35}, "on the Al site 4e": {"r²SCAN": 0.0, "PBEsol": 0.0, "RPBE": 0.0}, "on the Ru site": {"r²SCAN": 4.5, "PBEsol": 4.52, "RPBE": 4.3}}, "at the bound that is rich in Al": {"on the Al site 2a": {"r²SCAN": 0.32, "PBEsol": 0.31, "RPBE": 0.35}, "on the Al site 4e": {"r²SCAN": 0.0, "PBEsol": 0.0, "RPBE": 0.0}, "on the Ru site": {"r²SCAN": 0.95, "PBEsol": 0.89, "RPBE": 0.84}}, "halfway between those": {"on the Al site 2a": {"r²SCAN": 0.32, "PBEsol": 0.31, "RPBE": 0.35}, "on the Al site 4e": {"r²SCAN": 0.0, "PBEsol": 0.0, "RPBE": 0.0}, "on the Ru site": {"r²SCAN": 2.72, "PBEsol": 2.7, "RPBE": 2.57}}}, "series": ["The resistivity of Si in place of an atom in conductors for wiring", "The resistivity of foreign atoms on the Al site 2a of Ru2Al3", "The resistivity of foreign atoms on the Al site 4e of Ru2Al3", "The resistivity of foreign atoms on the Ru site of Ru2Al3"], "structures, in r²SCAN": {"crystal": {"primitive vectors, Å": [[0.0, -3.0769, 0.0], [-3.0769, 0.0, 0.0], [1.5385, -1.5385, -7.1445]], "atoms, Å": ["Al 0 0 0", "Al 0 -3.0769 -2.7707", "Al -1.5385 -1.5385 -4.3738", "Ru 0 -3.0769 -5.6326", "Ru -1.5385 -1.5385 -1.5119"], "supercell, in primitive vectors": [[-1, 1, 2], [4, 3, -1], [-3, 3, -1]]}, "Si on the Al site 2a": {"place in the crystal, Å": [0.0, 0.0, 0.0], "nearest atoms, from there": ["Si 0 0 0", "Ru -1.512 -1.512 1.478", "Ru -1.512 -1.512 -1.478", "Ru 1.512 -1.512 -1.478", "Ru 1.512 1.512 1.478", "Ru 1.512 1.512 -1.478", "Ru -1.512 1.512 1.478", "Ru -1.512 1.512 -1.478", "Ru 1.512 -1.512 1.478", "Al 0 0 -2.788", "Al 0 0 2.788", "Al 0 -3.111 0", "Al -3.111 0 0", "Al 3.111 0 0", "Al 0 3.111 0", "Al 0 -3.067 2.766", "Al -3.067 0 -2.766", "Al -3.067 0 2.766", "Al 0 -3.067 -2.766", "Al 3.067 0 2.766", "Al 0 3.067 -2.766", "Al 0 3.067 2.766", "Al 3.067 0 -2.766", "Al 3.073 -3.073 0", "Al -3.073 3.073 0", "Al -3.073 -3.073 0", "Al 3.073 3.073 0"]}, "Si on the Al site 4e": {"place in the crystal, Å": [0.0, -3.077, -2.771], "nearest atoms, from there": ["Si 0 0 0.012", "Ru 1.506 -1.506 1.202", "Ru -1.506 -1.506 1.202", "Ru -1.506 1.506 1.202", "Ru 1.506 1.506 1.202", "Al 1.534 -1.534 -1.581", "Al -1.534 -1.534 -1.581", "Al -1.534 1.534 -1.581", "Al 1.534 1.534 -1.581", "Al 0 0 2.779", "Ru 0 0 -2.82", "Al 0 -3.113 -0.023", "Al -3.113 0 -0.023", "Al 3.113 0 -0.023", "Al 0 3.113 -0.023", "Al 3.073 0 2.758", "Al 0 -3.073 2.758", "Al 0 3.073 2.758", "Al -3.073 0 2.758", "Ru 0 -3.076 -2.847", "Ru -3.076 0 -2.847", "Ru 3.076 0 -2.847", "Ru 0 3.076 -2.847", "Al 3.078 -3.078 -0.004", "Al -3.078 3.078 -0.004", "Al -3.078 -3.078 -0.004", "Al 3.078 3.078 -0.004"]}, "Si on the Ru site": {"place in the crystal, Å": [0.0, -3.077, -5.633], "nearest atoms, from there": ["Si 0 0 -0.126", "Al 1.577 -1.577 1.317", "Al -1.577 -1.577 1.317", "Al -1.577 1.577 1.317", "Al 1.577 1.577 1.317", "Ru 0 0 -2.774", "Al 1.642 1.642 -1.552", "Al 1.642 -1.642 -1.552", "Al -1.642 -1.642 -1.552", "Al -1.642 1.642 -1.552", "Al 0 0 2.965", "Ru 0 -3.013 0.008", "Ru -3.013 0 0.008", "Ru 3.013 0 0.008", "Ru 0 3.013 0.008", "Al 0 -3.085 2.872", "Al -3.085 0 2.872", "Al 3.085 0 2.872", "Al 0 3.085 2.872", "Ru 0 -3.071 -3.004", "Ru -3.071 0 -3.004", "Ru 3.071 0 -3.004", "Ru 0 3.071 -3.004", "Ru 3.073 -3.073 0.003", "Ru -3.073 3.073 0.003", "Ru -3.073 -3.073 0.003", "Ru 3.073 3.073 0.003"]}}, "run_times": ["r²SCAN relaxation of the perfect crystal in our DFT code (5 atoms): 13 s on 8 vCPUs (AMD EPYC).", "r²SCAN relaxations from several starts, without symmetry, in our DFT code, 3 runs (80 atoms): 321 to 608 s each on 16 vCPUs (AMD EPYC, Intel Xeon 6975P-C).", "r²SCAN search for lower electronic states in our DFT code, 3 runs (80 atoms): 338 to 759 s each on 16 vCPUs (AMD EPYC, Intel Xeon 6975P-C).", "PBEsol stresses of the perfect crystal, for its volume, in our DFT code (5 atoms): 23 s on 8 vCPUs (AMD EPYC).", "PBEsol search for lower electronic states in our DFT code, 3 runs (80 atoms): 134 to 253 s each on 16 vCPUs (AMD EPYC, Intel Xeon).", "RPBE stresses of the perfect crystal, for its volume, in our DFT code (5 atoms): 24 s on 8 vCPUs (AMD EPYC).", "RPBE search for lower electronic states in our DFT code, 3 runs (80 atoms): 203 to 590 s each on 16 vCPUs (Intel Xeon, Intel Xeon 6975P-C).", "r²SCAN relaxation in our DFT code, 3 runs (245 atoms): 193 to 375 s each on 16 vCPUs (AMD EPYC, Intel Xeon 6975P-C).", "r²SCAN residual resistivity in our DFT code, 9 runs (80 to 245 atoms): 108 to 618 s each on 16 vCPUs (AMD EPYC, AMD EPYC 9755, Intel Xeon, Intel Xeon 6975P-C, Intel Xeon Platinum 8259CL).", "PBEsol residual resistivity in our DFT code, 3 runs (245 atoms): 673 to 1,419 s each on 16 vCPUs (Intel Xeon, Intel Xeon Platinum 8488C).", "RPBE residual resistivity in our DFT code, 3 runs (245 atoms): 391 to 649 s each on 16 vCPUs (Intel Xeon, Intel Xeon 6975P-C).", "LAK stresses of the perfect crystal, for its volume, in our DFT code (5 atoms): 39 s on 8 vCPUs (AMD EPYC).", "LAK residual resistivity in our DFT code, 3 runs (245 atoms): 511 to 673 s each on 16 vCPUs (Intel Xeon, Intel Xeon 6975P-C).", "r²SCAN single point on the perfect supercell in our DFT code, 2 runs (80 to 245 atoms): 13 to 44 s each on 16 vCPUs (AMD EPYC).", "PBEsol single point on the perfect supercell in our DFT code (245 atoms): 29 s on 16 vCPUs (AMD EPYC).", "RPBE single point on the perfect supercell in our DFT code (245 atoms): 34 s on 16 vCPUs (AMD EPYC).", "r²SCAN stresses of the perfect crystal, for its volume, in our DFT code (5 atoms): 41 s on 8 vCPUs (AMD EPYC)."]}